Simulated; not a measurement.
{"formula": "V8Ga41", "space_group": "R-3", "property": "Bader charges", "method": {"name": "r²SCAN, with Bader's analysis of the density", "program": "our DFT code", "known_error": "In our tests on over 100 crystals, our DFT code's and VASP's mean charges of an element differed by 0.01 e in the median, and by about 0.3 e at most, in perchlorates, where our DFT code's match a calculation with all the electrons."}, "notes": ["Sites are numbered by element in the order of the structure's list, and are given only where an element's atoms differ by 0.05 e or more.", "A Bader charge is not an oxidation state: in a salt it's usually smaller, and in an alloy it also counts how the atoms share the space.", "Our own script averages the atoms' charges, and gives any maximum of the density on a bond between two like atoms of a non-metal or metalloid to those atoms.", "Electrons between the atoms, as in an electride, count as an atom's unless the density has a maximum there."], "values": {"mean_charges_e": {"V": 0.74, "Ga": -0.14}, "charges_of_unlike_sites_e": {"Ga1": -0.35, "Ga2": -0.05, "Ga3": -0.26, "Ga4": -0.16, "Ga5": -0.07, "Ga6": -0.17, "Ga7": -0.16, "Ga8": -0.16, "Ga9": -0.07}, "mean_basin_volumes_Å3": {"V": 11.0, "Ga": 17.8}}, "structure": {"cell": {"a": 13.841, "c": 14.775}, "sites": [["V", "6c", 0, 0, 0.3149], ["V", "18f", 0.014, 0.3103, 0.0988], ["Ga", "3a", 0, 0, 0], ["Ga", "3b", 0, 0, 0.5], ["Ga", "9d", 0.5, 0, 0.5], ["Ga", "18f", 0.0001, 0.8183, 0.2832], ["Ga", "18f", 0.0074, 0.1231, 0.1645], ["Ga", "18f", 0.0082, 0.3211, 0.2673], ["Ga", "18f", 0.0124, 0.8427, 0.6134], ["Ga", "18f", 0.0126, 0.4838, 0.1605], ["Ga", "18f", 0.091, 0.5547, 0.6698]], "relaxed_in": "r²SCAN", "starting_structure": "a measured one from the Crystallography Open Database"}, "ground_state": {"method": "r²SCAN", "program": "our DFT code", "energy_above_hull_meV_per_atom": 1, "magnetic_order": "none"}, "run_times": {"this_property": ["Our DFT code, r²SCAN single point with Bader charges (49 atoms, 128 k-points): 1.9 min on 16 vCPUs (Intel Xeon)."]}}